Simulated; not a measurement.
{"formula": "Cr2N", "space_group": "P-31m", "property": "dilute substitutional solute", "of": {"solute": "Sb"}, "method": {"name": "r²SCAN supercell, relaxed in a fixed cell and corrected for its strain", "program": "dft", "known_error": "In pure non-magnetic metals, plain r²SCAN missed 22 measured heats of solution by 0.13 eV on average and up to 0.5, 32 changes of volume by 0.6 Å³ and up to 3.8, with transition metals' the worst, and 18 bindings with a vacancy by 0.07 eV and up to 0.2, and all three heats at saturation were 0.3 to 0.7 eV too high; no compound was checked; no magnet was checked in this functional."}, "notes": ["One atom of Sb took the place of one of Cr or N in an antiferromagnetic supercell of 72 atoms that repeats every 9.7 Å, and the atoms were relaxed in the fixed cell. Each of four unlike sites was calculated.", "An element's sites are numbered in the order in which the structure lists them.", "The remaining notes are on the crystal's structure and ground state.", "A real form can lie above another if it is made at high pressure or temperature. DFT can also misrank two forms, as r²SCAN puts rutile above anatase, and hcp Co above bcc.", "r²SCAN can give a metal moments that are too large, or that the real one lacks, and can choose the wrong order.", "r²SCAN puts the magnetic metals Cr, Fe and Co too low in energy beside many of their compounds, so this crystal's energy above the hull may be too high."], "caution": "The crystal's structure or ground state is in some doubt; see the notes after the results.", "structure": {"cell": {"a": 4.852, "c": 4.534}, "sites": [["Cr", "6k", 0.3353, 0, 0.2454], ["N", "1a", 0, 0, 0], ["N", "2d", "1/3", "2/3", 0.5]], "relaxed_in": "r²SCAN", "starting_structure": "a measured one from the Crystallography Open Database"}, "values": {"replaces": "Cr", "heat_of_solution_from_its_element_eV": 4.01, "chemical_potential_of_the_replaced_atom_for_that_heat_from_its_element_eV": 0.0, "heat_of_solution_at_saturation_eV": 4.3, "change_of_volume_Å3_per_solute_atom": 11.9}, "ground_state": {"method": "r²SCAN", "program": "dft", "energy_above_hull_meV_per_atom": 138, "magnetic_order": "antiferromagnetic"}, "notes_on_the_results": {"notes": ["Its heat of solution on Cr is 4.01 eV, counted from rhombohedral Sb (space group R-3m). By these energies the host lies above a mixture of other phases, and so can't grow in equilibrium. The conditions that those would set stand in for its growth, with a chemical potential, counted from the element at 0 K, of 0.00 eV for Cr. The heat would be 4.02 eV on Cr, 5.53 eV on N1 and 5.74 eV on N2. At saturation the heat on Cr is 4.30 eV, with chemical potentials, counted from the elements at 0 K, of −0.29 eV for Sb and 0.00 eV for Cr, in equilibrium with elemental Cr and solid CrSb from the Materials Project. The higher the heat at saturation, the less dissolves. The host lies 138 meV per atom above its competing phases of other formulas, and is taken as level with them for the chemical potentials, which is a convention: setting them by the host and some of those phases could move a heat by many times that much.", "With the Sb on Cr, relaxing moves the nearest atoms: 3 N by 0.22 to 0.37 Å outwards. The Sb ends 0.13 Å off the site, and as nearest neighbours has 3 N at 2.23 to 2.31 Å and 1 Cr at 2.61 Å. By the cell's stress and the host's bulk modulus, each atom of Sb would swell the crystal by 11.9 Å³, or 116% of a mean atom's volume. For the fixed cell's strain, 0.07 eV has been taken off its energy there. For a large misfit, larger cells changed the heats by up to 0.2 eV in our three tests, and may change them by more. The Sb itself has next to no moment. The cell has a net moment of 1.52 μB.", "On Cr the Sb would change the volume by +13.7 Å³, and has 3 N at 2.22 to 2.33 Å. On N1 it would change the volume by +22.5 Å³, ends 0.94 Å off the site, and has 6 Cr at 2.32 to 2.66 Å. On N2 it would change the volume by +24.7 Å³, ends 0.60 Å off the site, and has 8 Cr at 2.39 to 2.85 Å and 2 N at 2.73 Å.", "No site between the atoms was calculated. Each cell was relaxed again after the Sb had been pushed 0.3 Å off its place, so that no symmetry could hold it. That lowered the cell's energy by 0.81 eV for the lone Sb on N1, and the results above are for that form. A lower form may still have been missed. Zero-point motion and the entropy of vibrations are left out.", "The remaining notes are on the crystal's structure and ground state.", "Another structure of this formula, one built by analogy with a form of Mn₂N, in space group Pbcn, lies 11 meV per atom below the crystal.", "In its magnetic order, a distortion strains the crystal by up to 1.1% and shifts atoms by up to 0.08 Å, which is averaged out in the structure that is given."]}, "run_times": {"this_property": ["Choice of a supercell: 2 s on 16 vCPUs (AMD EPYC).", "r²SCAN single point (18 atoms, 768 k-points, spin-polarised): 31 s on 16 vCPUs (AMD EPYC).", "r²SCAN single point, 7 runs (spin-polarised): from 38 s (18 atoms, 768 k-points) to 12 min (72 atoms, 192 k-points) on 16 vCPUs (AMD EPYC), summing to 46 min.", "r²SCAN relaxation in a fixed cell, 13 runs (72 atoms, 3×3×3 k-mesh, spin-polarised): from 67 s (6 steps) to 5.3 min (8 steps) on 16 vCPUs (AMD EPYC), summing to 49 min.", "Together these used 25 vCPU-hours.", "Its runs, timed or not, include those on the perfect crystal, but not any shared ones behind its elements' energies and its competing phases."]}}